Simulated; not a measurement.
{"formula": "Y3IrSn", "space_group": "Cmcm", "property": "orbital make-up of the electronic states", "method": {"name": "r²SCAN, with Löwdin's projections of the states", "program": "our DFT code", "known_error": "In our tests on 61 crystals, our DFT code and VASP agreed within 0.05 eV on a centre and 1 point on a share nine times in ten, but another choice of orbitals often changes a share by 10 to 60% of itself, and typically moves a centre by 0.1 eV, or by 0.3 for an early metal's d and 0.7 for a metal's p."}, "notes": ["Our DFT code projects the states on free atoms' orbitals, made orthogonal by Löwdin's method, and our own script averages over energy, so counts and shares are approximate.", "A shell's centre is the mean energy of the middle 80% of its filled states, over all its element's atoms, and its marks are the means around their 10% and 90% points. Its count includes its share of the bonds, so a formally empty shell has one too.", "Energies are from the Fermi level, and states are counted down to −12 eV, or −17 for Y 4d, Sn 5s and Sn 5p. A shell may have gaps between its marks, so its centre is a mean and needn't be a level. Weight in a distant band can pull a mark far out, and the centre too.", "Densities of states are of both spins, and are converged to about 5%, except beside narrow peaks and in dips. Those at the Fermi level are averaged over about 0.1 eV, so beside a steep edge they take in its tail.", "The rest of the states lies in shells that aren't named, such as most elements' outer s, or in no orbital, as between the atoms. Most metals' empty p shells aren't projected on, so their neighbours' counts and shares take in part of that weight.", "The d shell of Y is wide enough to take in part of the neighbours' states, so its weight in the filled states and at the Fermi level can be too high.", "These states are calculated without spin–orbit coupling, which would split Ir 5d and Sn 5p."], "values": {"filled_shells": {"Y 4d": {"electrons_per_atom": 2.0, "centre_eV": -2.11, "lower_mark_eV": -4.4, "upper_mark_eV": -0.3}, "Ir 5d": {"electrons_per_atom": 8.1, "centre_eV": -2.79, "lower_mark_eV": -3.3, "upper_mark_eV": -1.9}, "Sn 5s": {"electrons_per_atom": 1.4, "centre_eV": -7.52, "lower_mark_eV": -7.9, "upper_mark_eV": -5.3}, "Sn 5p": {"electrons_per_atom": 3.2, "centre_eV": -2.07, "lower_mark_eV": -3.7, "upper_mark_eV": -0.7}}, "states_at_the_fermi_level_per_eV_per_atom": 0.81, "mean_states_per_eV_per_atom_in_ranges_from_the_fermi_level": {"−1.5 to 0 eV": 0.61, "−0.3 to 0 eV": 0.72, "0 to 0.3 eV": 0.81, "0 to 1.5 eV": 0.8}, "shares_at_the_fermi_level_percent": {"Y 4d": 64, "Sn 5p": 11, "Ir 5d": 7, "Sn 5s": 1, "the rest": 17}, "states_at_the_fermi_level_per_eV_per_atom_of_its_element": {"Y 4d": 0.87, "Ir 5d": 0.3, "Sn 5s": 0.03, "Sn 5p": 0.45}}, "structure": {"cell": {"a": 4.436, "b": 11.89, "c": 10.276}, "sites": [["Y", "4c", 0, 0.078, 0.25], ["Y", "8f", 0, 0.3593, 0.0512], ["Ir", "4a", 0, 0, 0], ["Sn", "4c", 0, 0.7683, 0.25]], "relaxed_in": "r²SCAN", "starting_structure": "a calculated one from the Alexandria database"}, "ground_state": {"method": "r²SCAN", "program": "our DFT code", "energy_above_hull_meV_per_atom": 101, "magnetic_order": "none"}, "notes_on_the_results": {"notes": ["Within 1.5 eV of the Fermi level the density of states, per eV and atom and averaged over about 0.1 eV, is highest (1.09) at +0.80 eV. It stays above half of that from +0.53 to +1.43 eV. Within 1.5 eV of the Fermi level it is lowest (0.37) at the lower end of that range."]}, "run_times": {"this_property": ["Our DFT code, r²SCAN single point with density of states (10 atoms, 324 k-points, 1,792-point k-mesh for the density of states): 64 s on 16 vCPUs (Intel Xeon)."]}}